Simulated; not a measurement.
{"formula": "NbMo", "space_group": "P4/nmm", "property": "plasma frequency and Fermi velocity", "method": {"name": "r²SCAN", "program": "The DFT code and BoltzTraP2 26.3.1", "known_error": "In our tests on 28 metals, its plasma frequencies missed the measured ones by 13% in the median and were mostly too high, most of all in the magnets Fe and FeSn, at 1.7 and 2.6 times the measured."}, "notes": ["BoltzTraP2 interpolated the bands from 144 irreducible k-points. The sums over the Fermi surface are at 300 K, without spin–orbit coupling. The plasma frequency is Drude's, unscreened. All electrons are taken to have one mean free path λ, which isn't calculated. Correlations that make electrons heavier are left out."], "structure": {"origin_choice": 2, "cell": {"a": 4.543, "c": 6.457}, "sites": [["Nb", "2a", 0.75, 0.25, 0], ["Nb", "2c", 0.25, 0.25, 0.2575], ["Mo", "2b", 0.75, 0.25, 0.5], ["Mo", "2c", 0.25, 0.25, 0.7453]], "relaxed_in": "r²SCAN", "starting_structure": "a calculated one from the Alexandria database"}, "values": {"plasma_frequency_eV": 7.95, "rms_fermi_velocity_1e5_m_per_s": 8.49, "resistivity_times_mean_free_path_1e-16_ohm_m2": 7.0, "lowest_plasma_frequency_eV": 7.93, "highest_plasma_frequency_eV": 8.01, "resistivity_times_mean_free_path_along_best_axis_1e-16_ohm_m2": 6.95, "resistivity_times_mean_free_path_along_worst_axis_1e-16_ohm_m2": 7.1}, "ground_state": {"method": "r²SCAN", "program": "dft", "energy_above_hull_meV_per_atom": 43, "magnetic_order": "none"}, "notes_on_the_results": {"notes": ["The plasma frequency is 7.93 eV in the ab plane and 8.01 along c, with a root mean square of 7.95. On their own k-mesh, these sums have 0.56 states per eV and atom at the Fermi level.", "The resistivity times λ is 6.95 × 10⁻¹⁶ Ω m² in the ab plane and 7.10 along c, with a harmonic mean of 7.00.", "The remaining notes are on the crystal's structure and ground state.", "The crystal lies 43 meV per atom above another structure of this formula, one from OQMD in space group Pm-3m."]}, "run_times": {"this_property": ["r²SCAN single point with band energies, 2 runs (8 atoms, 360 k-points): 22 s (bands at 63 k-points) and 28 s (bands at 144 k-points) on 4 vCPUs (Intel Xeon).", "r²SCAN single point with band energies (8 atoms, 360 k-points, bands at 320 k-points): 9 s on 16 vCPUs (Intel Xeon).", "BoltzTraP2, band interpolation and Boltzmann transport, 2 runs (8 atoms, 8 bands): 12 s (144 irreducible k-points) and 18 s (63 irreducible k-points) on 4 vCPUs (AMD EPYC).", "Together these used 7.7 vCPU-minutes."]}}